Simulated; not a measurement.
{"formula": "Sr3In2Sn3", "space_group": "Cmcm", "property": "Bader charges", "method": {"name": "r²SCAN, with Bader's analysis of the density", "program": "our DFT code", "known_error": "In our tests on over 100 crystals, our DFT code's and VASP's mean charges of an element differed by 0.01 e in the median, and by about 0.3 e at most, in perchlorates, where our DFT code's match a calculation with all the electrons."}, "notes": ["Sites are numbered by element in the order of the structure's list, and are given only where an element's atoms differ by 0.05 e or more.", "A Bader charge is not an oxidation state: in a salt it's usually smaller, and in an alloy it also counts how the atoms share the space.", "Our own script averages the atoms' charges, and gives any maximum of the density on a bond between two like atoms of a non-metal or metalloid to those atoms.", "Electrons between the atoms, as in an electride, count as an atom's unless the density has a maximum there.", "The values leave out spin–orbit coupling."], "structure": {"cell": {"a": 4.883, "b": 12.62, "c": 16.504}, "sites": [["Sr", "4c", 0, 0.1621, 0.25], ["Sr", "8f", 0, 0.4343, 0.1104], ["In", "8f", 0, 0.2599, 0.5985], ["Sn", "4c", 0, 0.8727, 0.25], ["Sn", "8f", 0, 0.1213, 0.0487]], "relaxed_in": "r²SCAN", "starting_structure": "a calculated one from the Alexandria database"}, "values": {"mean_charges_e": {"Sr": 1.34, "In": -0.35, "Sn": -1.11}, "charges_of_unlike_sites_e": {"Sn1": -1.45, "Sn2": -0.93}, "mean_basin_volumes_Å3": {"Sr": 22.3, "In": 31.6, "Sn": 41.4}}, "ground_state": {"method": "r²SCAN", "program": "our DFT code", "energy_above_hull_meV_per_atom": 56, "magnetic_order": "none"}, "run_times": {"this_property": ["Our DFT code, r²SCAN single point with Bader charges (16 atoms, 160 k-points): 19 s on 16 vCPUs (AMD EPYC)."]}}